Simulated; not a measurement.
{"material": "amorphous SiO₂/largely crystalline HfO₂ with an oxide layer of 75% Ac and 25% Lu", "family": "dipole layers between amorphous silica and largely crystalline hafnia", "design": {"dopant": "Ac", "codopant": "Lu", "share": 25}, "added_cations_1e14_per_cm2": {"Ac": 5.44, "Lu": 1.81}, "method": "Learned potentials made this structure. NEP89 quenched the two films, and PET-MAD relaxed them, and then, with every mass set to 25 u, melted the middle of the stack at 5000 K, held it at 3200 K for 4.5 ps, cooled it to 1400 K in 9 ps and then to 100 K, and relaxed it. r²SCAN at 500 eV (PAW, Γ point, dipole correction) then relaxed it for up to 12 steps, towards 0.12 eV/Å. Atoms tagged 0 stayed where the potentials put them, and those tagged 2 moved as one body. The undoped stacks' and crystalline oxides' values were calculated beforehand in the DFT code, with the same PAW files. A threshold shift is the vacuum step of a blank, which is the same stack with a layer of HfO₂, less this stack's.", "check_against_measurements": "This method missed its check: for six elements, differences between mean shifts were 0.32 V off, where 0.25 was allowed and predicting no change gives 0.44. That supports a large change's direction, and not its size. The other quantities are unchecked. No measured shift was compared for Ac. No measured shift was compared for Lu.", "limits": "There is no silicon channel, gate metal or fixed charge, and the layer was put at the interface by hand. The potentials have no explicit long-range electrostatics. PET-MAD's energies favour large dipoles more than r²SCAN's do, so it probably exaggerates differences between layers. The slab's free faces can set its gap. The melt's height is fixed by an assumed volume for each oxide, which the added thickness mostly repeats.", "note": "This is one small glass. Its step scatters from glass to glass by 0.6 to 1.2 V, depending on the layer, so only the mean of many is a prediction. A state's shares are as the DFT code divides it among the atoms, and another division would give other shares.", "zero_of_the_shifts": "The blank only adds HfO₂ to HfO₂, which should shift nothing, yet its vacuum step lies 0.26 ± 0.05 V from that of the stack with no layer, for an unknown cause. So the zero of these shifts is unsure by about that much, and those from the blank were mostly more negative than the measured ones.", "threshold_shift_of_all_cells_V": {"mean": -0.499, "standard_error": 0.071, "cells": 128, "mean_from_the_stack_with_no_layer": -0.234}, "r2SCAN": {"vacuum_step_hafnia_less_silica_eV": -1.456, "slab_gap_eV": 4.031, "highest_filled_state_shares": {"O": 0.95, "Si": 0.01, "Hf": 0.02, "Ac": 0.02, "Lu": 0.0}, "lowest_empty_state_shares": {"O": 0.4, "Si": 0.0, "Hf": 0.59, "Ac": 0.01, "Lu": 0.01}, "threshold_shift_V": 0.572, "largest_force_left_eV_per_angstrom": 1.41, "dopants": {"Ac": {"effective_coordination_number": 5.85, "oxygen_bond_angstrom": 2.56, "share_of_its_oxygens_on_Si": 0.43, "share_of_its_oxygens_on_Hf": 0.8}, "Lu": {"effective_coordination_number": 4.24, "oxygen_bond_angstrom": 2.167, "share_of_its_oxygens_on_Si": 0.44, "share_of_its_oxygens_on_Hf": 0.56}}, "Si_O_Si_bridges": 40, "oxygens_on_one_Si": 16, "O_O_bonds": 0}, "structure_from_the_learned_potentials": {"cell_angstrom": [10.5, 10.5, 29.0], "elements": "O Si O O O O Si O O O Si O O Si O O Si Si Si O O Si O O O Si Si O Si O O O Si O O Si Si O O Si O Si O Si O O O O Si Si O O Si O O Si O O Si O O O O O O O Si O O O Si O O O Hf O O O O O Hf O O Hf O O Hf O O O Hf O O O Hf O O O Hf O Hf O O O O O O O O O O O Hf O O Hf Hf Hf O O Hf O O Hf Hf Hf Hf Hf Hf Hf O O O Hf Hf Hf O O O O O O Hf O O O O O Ac Ac O Ac O O Ac Lu O O O Ac Lu Ac O O", "tags": "01001000101100110111010010110011010010011000100000010010000101110110111111221222111211221221211221211122211212222211212222212122211111112111121211111111111111111111", "positions_angstrom": [[7.891, 5.193, 6.2], [9.388, 1.785, 10.359], [6.822, 0.282, 7.93], [1.609, 0.13, 7.881], [1.937, 1.543, 10.106], [0.536, 1.276, 5.759], [8.693, 3.921, 6.864], [8.406, 7.182, 7.902], [8.311, 1.132, 18.321], [0.491, 7.145, 7.794], [9.059, 4.651, 9.983], [7.828, 1.837, 9.773], [2.058, 3.404, 5.25], [9.74, 7.282, 8.84], [9.907, 6.028, 9.918], [4.77, 10.274, 9.659], [4.563, 2.6, 8.139], [3.661, 9.301, 10.424], [2.873, 5.21, 11.628], [7.767, 4.968, 10.876], [5.439, 8.671, 7.634], [1.787, 7.326, 13.613], [3.94, 5.146, 5.112], [1.858, 6.798, 5.521], [2.783, 5.821, 10.096], [4.308, 0.776, 5.81], [5.97, 7.619, 10.644], [2.405, 9.801, 11.22], [6.03, 9.64, 8.784], [7.02, 7.79, 5.727], [3.145, 1.524, 14.81], [4.819, 10.264, 13.913], [7.302, 1.797, 8.196], [9.906, 8.571, 9.765], [4.41, 7.724, 5.366], [0.564, 7.515, 6.198], [4.282, 1.275, 13.655], [9.622, 7.086, 5.57], [4.414, 2.258, 5.062], [3.034, 2.396, 10.89], [9.703, 0.742, 11.508], [1.221, 1.483, 8.683], [6.127, 2.892, 8.237], [3.434, 6.524, 5.848], [4.406, 5.098, 12.072], [3.928, 3.719, 7.184], [5.436, 10.142, 5.453], [4.317, 1.161, 7.402], [8.194, 6.815, 6.321], [3.628, 3.622, 5.596], [8.135, 2.38, 6.912], [1.894, 5.884, 12.774], [0.884, 2.815, 6.18], [3.536, 6.479, 7.458], [10.147, 1.376, 8.975], [1.424, 10.497, 6.259], [8.848, 4.271, 8.425], [2.868, 0.084, 5.522], [5.616, 8.594, 6.017], [9.761, 3.347, 10.701], [0.703, 9.109, 5.94], [4.738, 8.474, 11.408], [2.304, 3.678, 11.507], [6.853, 8.713, 9.816], [10.112, 3.799, 6.091], [4.133, 2.771, 9.724], [3.664, 6.725, 9.055], [1.507, 2.741, 7.696], [5.23, 6.594, 9.616], [1.542, 7.198, 15.247], [8.952, 2.92, 14.602], [3.18, 8.245, 9.293], [6.692, 7.198, 11.986], [5.747, 3.578, 19.284], [10.055, 0.696, 22.409], [8.308, 10.08, 22.122], [8.586, 3.296, 16.186], [6.556, 9.758, 23.934], [8.306, 7.356, 21.93], [8.303, 2.107, 21.923], [10.137, 0.196, 18.08], [5.977, 6.316, 14.254], [8.291, 4.799, 18.929], [4.804, 8.611, 23.511], [10.442, 3.451, 19.898], [6.486, 10.461, 16.557], [1.304, 8.612, 23.515], [1.304, 4.834, 22.125], [4.108, 4.461, 15.948], [4.804, 10.081, 22.119], [8.304, 3.358, 23.509], [4.588, 1.553, 17.732], [8.305, 4.832, 22.122], [9.27, 7.022, 17.96], [8.322, 6.834, 19.733], [3.056, 2.065, 23.878], [3.059, 7.316, 23.887], [10.165, 6.173, 20.339], [6.555, 5.945, 22.413], [0.937, 1.634, 17.772], [5.282, 8.127, 13.588], [5.492, 2.33, 13.932], [4.802, 4.833, 22.123], [6.551, 7.317, 23.882], [6.554, 2.066, 23.876], [10.402, 0.554, 20.066], [4.608, 6.455, 18.093], [4.801, 7.358, 21.927], [0.442, 4.677, 17.476], [4.802, 2.107, 21.922], [10.051, 2.064, 23.881], [1.304, 10.082, 22.122], [3.054, 0.696, 22.407], [1.301, 7.36, 21.932], [1.531, 6.886, 18.284], [8.867, 5.144, 17.016], [8.306, 8.61, 23.513], [7.956, 10.104, 15.295], [3.053, 9.758, 23.935], [1.301, 2.109, 21.925], [4.803, 3.358, 23.508], [10.056, 9.757, 23.938], [10.052, 7.315, 23.891], [1.12, 5.184, 19.346], [10.054, 5.948, 22.416], [1.341, 2.052, 19.79], [1.303, 3.36, 23.511], [6.556, 0.694, 22.407], [3.053, 5.948, 22.415], [6.601, 10.146, 18.625], [9.487, 6.414, 15.542], [2.973, 0.773, 20.247], [2.966, 5.966, 20.29], [5.152, 6.156, 16.115], [4.818, 5.33, 19.615], [4.576, 1.981, 19.648], [6.554, 4.506, 23.936], [2.827, 3.461, 19.421], [6.484, 6.134, 20.323], [9.494, 9.494, 16.444], [6.324, 0.964, 20.163], [10.054, 4.505, 23.938], [0.336, 7.646, 16.805], [3.052, 4.506, 23.938], [3.258, 7.962, 13.498], [8.383, 1.37, 14.521], [4.844, 8.114, 15.661], [7.36, 8.735, 14.077], [1.835, 3.447, 15.826], [8.505, 6.435, 13.359], [3.858, 1.652, 12.087], [6.168, 3.646, 11.907], [4.715, 9.437, 18.627], [6.827, 5.257, 16.65], [2.729, 8.464, 19.714], [0.346, 9.467, 11.34], [7.733, 8.723, 19.253], [8.02, 3.917, 13.691], [1.25, 9.349, 17.754], [3.763, 10.021, 16.371], [8.3, 2.838, 19.768], [6.038, 2.886, 16.226], [0.453, 8.059, 12.974], [0.026, 3.137, 14.433]]}, "structure_after_r2SCAN": {"cell_angstrom": [10.5, 10.5, 29.0], "elements": "O Si O O O O Si O O O Si O O Si O O Si Si Si O O Si O O O Si Si O Si O O O Si O O Si Si O O Si O Si O Si O O O O Si Si O O Si O O Si O O Si O O O O O O O Si O O O Si O O O Hf O O O O O Hf O O Hf O O Hf O O O Hf O O O Hf O O O Hf O Hf O O O O O O O O O O O Hf O O Hf Hf Hf O O Hf O O Hf Hf Hf Hf Hf Hf Hf O O O Hf Hf Hf O O O O O O Hf O O O O O Ac Ac O Ac O O Ac Lu O O O Ac Lu Ac O O", "tags": "01001000101100110111010010110011010010011000100000010010000101110110111111221222111211221221211221211122211212222211212222212122211111112111121211111111111111111111", "positions_angstrom": [[7.891, 5.193, 6.2], [9.401, 1.806, 10.337], [6.822, 0.282, 7.93], [1.609, 0.13, 7.881], [1.878, 1.685, 10.142], [0.536, 1.276, 5.759], [8.693, 3.921, 6.864], [8.406, 7.182, 7.902], [7.892, 0.976, 18.026], [0.491, 7.145, 7.794], [9.069, 4.591, 9.976], [7.87, 1.856, 9.736], [2.058, 3.404, 5.25], [9.74, 7.282, 8.84], [9.826, 6.044, 9.958], [4.782, 10.253, 9.663], [4.563, 2.6, 8.139], [3.663, 9.264, 10.378], [2.85, 5.399, 11.666], [7.8, 4.735, 10.913], [5.439, 8.671, 7.634], [1.663, 7.481, 13.516], [3.94, 5.146, 5.112], [1.858, 6.798, 5.521], [2.714, 5.812, 10.067], [4.308, 0.776, 5.81], [5.97, 7.516, 10.467], [2.419, 9.82, 11.145], [6.03, 9.64, 8.784], [7.02, 7.79, 5.727], [3.277, 1.039, 14.623], [5.089, 9.924, 13.649], [7.302, 1.797, 8.196], [9.873, 8.598, 9.719], [4.41, 7.724, 5.366], [0.564, 7.515, 6.198], [4.452, 0.925, 13.477], [9.622, 7.086, 5.57], [4.414, 2.258, 5.062], [3.108, 2.384, 10.913], [9.649, 0.798, 11.528], [1.221, 1.483, 8.683], [6.127, 2.892, 8.237], [3.434, 6.524, 5.848], [4.319, 5.806, 12.219], [3.928, 3.719, 7.184], [5.436, 10.142, 5.453], [4.317, 1.161, 7.402], [8.194, 6.815, 6.321], [3.628, 3.622, 5.596], [8.135, 2.38, 6.912], [1.713, 6.016, 12.697], [0.884, 2.815, 6.18], [3.536, 6.479, 7.458], [10.161, 1.279, 8.984], [1.424, 10.497, 6.259], [8.848, 4.271, 8.425], [2.868, 0.084, 5.522], [5.616, 8.594, 6.017], [9.932, 3.342, 10.588], [0.703, 9.109, 5.94], [4.722, 8.317, 11.268], [2.701, 3.754, 11.707], [6.866, 8.676, 9.766], [10.112, 3.799, 6.091], [4.12, 2.774, 9.7], [3.616, 6.711, 9.032], [1.507, 2.741, 7.696], [5.203, 6.515, 9.454], [1.405, 7.527, 15.151], [9.04, 2.481, 14.388], [3.144, 8.239, 9.235], [6.688, 6.93, 11.728], [5.608, 3.232, 19.139], [9.763, 0.456, 22.136], [8.015, 9.84, 21.849], [8.774, 2.899, 15.984], [6.263, 9.518, 23.661], [8.014, 7.116, 21.657], [8.01, 1.867, 21.65], [9.736, 0.036, 17.836], [6.054, 5.7, 13.892], [8.118, 4.526, 18.628], [4.512, 8.371, 23.238], [10.257, 3.281, 19.687], [6.3, 10.005, 16.285], [1.012, 8.372, 23.242], [1.011, 4.594, 21.852], [4.122, 3.91, 15.508], [4.512, 9.841, 21.847], [8.012, 3.118, 23.236], [4.566, 1.056, 17.6], [8.013, 4.592, 21.85], [8.954, 6.734, 17.64], [8.04, 6.546, 19.406], [2.763, 1.825, 23.606], [2.767, 7.077, 23.614], [9.886, 5.977, 20.066], [6.262, 5.705, 22.141], [0.678, 1.349, 17.544], [5.244, 7.566, 13.274], [5.613, 2.013, 13.778], [4.51, 4.593, 21.85], [6.259, 7.077, 23.609], [6.261, 1.826, 23.604], [9.964, 0.516, 19.832], [4.476, 5.803, 17.693], [4.508, 7.118, 21.654], [0.37, 4.354, 17.276], [4.51, 1.867, 21.65], [9.759, 1.824, 23.609], [1.012, 9.842, 21.849], [2.762, 0.456, 22.135], [1.009, 7.12, 21.66], [1.269, 6.688, 18.017], [8.85, 4.795, 16.717], [8.014, 8.37, 23.24], [7.701, 9.699, 14.959], [2.761, 9.518, 23.662], [1.009, 1.869, 21.652], [4.511, 3.118, 23.236], [9.764, 9.517, 23.665], [9.76, 7.075, 23.618], [0.889, 4.998, 19.091], [9.762, 5.708, 22.144], [1.083, 1.838, 19.51], [1.01, 3.12, 23.238], [6.264, 0.455, 22.134], [2.761, 5.708, 22.142], [6.164, 9.781, 18.337], [9.564, 6.107, 15.307], [2.682, 0.514, 19.997], [2.72, 5.698, 20.01], [5.165, 5.547, 15.791], [4.561, 4.948, 19.356], [4.358, 1.676, 19.413], [6.261, 4.266, 23.664], [2.686, 3.147, 19.116], [6.202, 5.846, 20.042], [9.243, 9.277, 16.172], [5.993, 0.527, 19.97], [9.761, 4.265, 23.666], [0.023, 7.52, 16.626], [2.76, 4.266, 23.666], [3.111, 8.158, 13.434], [8.241, 1.01, 14.394], [4.891, 7.492, 15.298], [7.305, 8.161, 13.87], [1.819, 2.91, 15.715], [8.66, 6.182, 13.068], [3.896, 1.472, 11.996], [6.01, 3.869, 12.204], [4.38, 8.913, 18.26], [6.834, 4.701, 16.312], [2.399, 8.285, 19.506], [0.344, 9.586, 11.236], [7.444, 8.449, 18.957], [8.221, 3.573, 13.513], [0.674, 9.106, 17.883], [3.58, 9.338, 15.799], [8.105, 2.606, 19.534], [6.198, 2.281, 16.137], [0.324, 8.157, 12.843], [0.134, 2.417, 14.188]]}, "run_times": ["melt and quench of 2 cells with the learned potential PET-MAD, 64 runs (164 atoms): 3,224 to 7,169 s each on 4 vCPUs (AMD EPYC, Intel Xeon).", "r²SCAN relaxation, 128 runs (164 atoms): 343 to 2,541 s each on 16 vCPUs (AMD EPYC, Intel Xeon).", "HSE06 single point, 4 runs (164 atoms): 760 to 2,092 s each on 16 vCPUs (AMD EPYC, Intel Xeon)."]}